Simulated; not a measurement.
{"formula": "Ra2CmF8", "space_group": "C2/m", "property": "magnetic ground state among collinear orders", "method": {"name": "r²SCAN", "program": "dft", "known_error": "On compounds of Ce, Yb and the actinides in our tests, it told rightly whether a magnet has a net moment or is an antiferromagnet in 29 of 41, and gave moments to 30 of 43 that have no magnetic order."}, "notes": ["The moments are spins alone, and a site's is that within a sphere whose radius is about 0.4 of its atom's shortest bond.", "The values with spin–orbit coupling rest on a further run, with no atom moved and the spins started along c. All the others leave it out.", "Nearly all the compounds of Cm and Ra from which the hull is built are copies of like elements' compounds, so a missing competing phase is likelier than usual.", "A partly filled 5f shell has several states in r²SCAN, and a calculation can end in one that is up to 0.1 eV per atom above the lowest, with another gap and another ranking of the magnetic orders.", "The moments on curium are the spins alone, without the orbital moment, which opposes the spin and is usually as large or larger. The real moments on curium, and their order, may be quite different, or they may vanish.", "r²SCAN puts the filled 5f levels of curium too high and the empty ones too low, so the real gap may be much wider than r²SCAN's, as it was by 1.5 to 2 eV in our tests of three dioxides."], "caution": "Some of these results are doubtful; see the notes after them.", "values": {"magnetic_order": "ferromagnetic", "kind_of_order_is_decided_in_this_method": false, "net_moment_μB_per_formula_unit": 6.0, "magnetisation_T": 0.38, "site_moments_μB": {"Cm": 5.56}, "with_spin_orbit": {"sizes_of_spin_moments_μB": {"Cm": 5.36}, "net_spin_moment_μB_per_formula_unit": 5.83}, "without_it_on_the_same_k_points": {"sizes_of_spin_moments_μB": {"Cm": 5.56}, "net_spin_moment_μB_per_formula_unit": 6.0}, "list_of_orders": [{"order": "parallel spins", "energy_meV_per_magnetic_atom": 0}, {"order": "spins opposed in none of the Cm–Cm pairs at 4.24 Å, none at 5.50 Å and all at 8.64 Å", "energy_meV_per_magnetic_atom": 0.0}, {"order": "spins opposed in none of the Cm–Cm pairs at 4.24 Å, all at 5.50 Å and all at 8.64 Å", "energy_meV_per_magnetic_atom": 0.1}, {"order": "spins opposed in none of the Cm–Cm pairs at 4.24 Å, all at 5.50 Å and none at 8.64 Å", "energy_meV_per_magnetic_atom": 0.1}, {"order": "spins opposed in all of the Cm–Cm pairs at 4.24 Å, none at 5.50 Å and half at 8.64 Å", "energy_meV_per_magnetic_atom": 2.0}]}, "structure": {"cell": {"a": 16.75, "b": 4.244, "c": 5.499, "beta": 107.8}, "sites": [["Ra", "4i", 0.3312, 0, 0.3222], ["Cm", "2a", 0, 0, 0], ["F", "4i", 0.0907, 0, 0.3758], ["F", "4i", 0.119, 0, 0.9257], ["F", "4i", 0.2729, 0, 0.7557], ["F", "4i", 0.4887, 0, 0.2069]], "relaxed_in": "r²SCAN", "starting_structure": "a guess, made by putting other elements into another crystal's structure, with its cell estimated from like compounds, by learned potentials and a fit to DFT's volumes"}, "ground_state": {"method": "r²SCAN", "program": "dft", "energy_above_hull_meV_per_atom": 1}, "notes_on_the_results": {"notes": ["By their coarse meshes of k-points, the list's energies can be several meV off.", "The magnetic order is undecided, since the lowest states are too close to rank with confidence. One of them has opposed spins and no net moment, and the values are for another.", "This is the lowest state found from ten collinear starts. The list's distances and energies, per Cm, are from rougher runs with fewer k-points, on the structure relaxed from parallel spins. With the full k-points, and relaxed only where that promised a gain, the best other state lies within 0.1 meV per Cm of it. The gap depends on the order: in r²SCAN and on the same k-points, another state, with opposed spins and no net moment, has a gap that is 0.05 eV wider. In the rougher runs, an opposed order at +2.1 meV per Cm has a gap in r²SCAN that is 0.20 eV wider than parallel spins'. The list leaves out further states, from +2.1 up."]}}